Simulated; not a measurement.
{"material": "amorphous Nb₀.₇Zr₀.₃O₂.₃₅ on GaN", "family": "amorphous insulators on GaN and silicon carbide", "design": {"channel": "GaN", "host": "Nb", "guest": "Zr", "share": 0.3, "nitrogen": 0}, "what": "one periodic stack of amorphous Nb₀.₇Zr₀.₃O₂.₃₅ and GaN(0001), with two interfaces", "formula": "Ga120Nb22Zr9H18N120O82", "method": "Quenched from the melt with the learned potential PET-MAD, and partly relaxed in r²SCAN with the channel's inner planes held. The barriers use this stack's line-up, HSE06 edges for the channel, and dielectric-dependent PBE0 edges for the vibrating glass. The channel is two mirrored halves, whose backs are capped with hydrogen and face each other across a gap.", "check_against_measurements": {"summary": "Barriers for holes were compared with 18 photoemission values from three groups, mostly of simple oxides on GaN. A change of insulator within one group's values was 0.63 eV off, against 1.03 eV for predicting no change, but among the metal oxides alone it was hardly better than predicting no change. Barriers for electrons failed the same check (1.6 eV off, no better than no change), and oxynitrides, the interface's own dipole and the other properties are unchecked.", "properties": {"barrier for holes": {"bar": "missed, with an error in a change of 0.63 eV, where 0.5 was allowed and predicting no change gives 1.03", "least_change_taken_as_resolved": "0.65 eV"}}, "failed": {"barrier for electrons": "an error in a change of 1.63 eV, against a bar of 0.50 and 1.60 for predicting no change"}}, "known_limit": "Against 12 measured cases on GaN and SiC, ten of this method's conduction edges were within about 0.8 eV, as often high as low. MgO's was about 3 eV too low, and that of an oxide of Al and Ti 1.5 eV too high. So a change in the barrier for electrons between insulators was no better than predicting none.", "caveats": ["By our own rule, a cell is partly crystallised if its cations' strongest Bragg peak is over half a perfect crystal's. Glassy ones have 0.15 to 0.4 of it, and some lie between.", "The hybrid's gaps of these glasses can miss those of real films by about 2 eV either way. Silica's is 9.9 eV against a measured 8.9 (Afanas'ev and Stesmans, 2000), and MgO's barriers on GaN are 2.3 eV for holes and 0.1 for electrons, against a measured 1.2 and 2.8 (Supardan and colleagues, 2019)."], "quench_ps": 13.8, "partly_crystallised": false, "strongest_bragg_peak_of_the_cations": 0.428, "barriers_ev": {"electrons": 1.316, "holes": 0.847}, "r2scan_gap_at_one_k_point_ev": 2.237, "largest_force_left_ev_angstrom": 0.074, "structure_from_learned_potential": {"lattice_angstrom": [[9.567, 5.524, 0.0], [-9.567, 5.524, 0.0], [0.0, 0.0, 48.726]], "sites_fractional": [["Ga", 0.9992, 0.5019, 0.5733], ["Ga", 0.1657, 0.8295, 0.5769], ["Ga", 0.9997, 0.0003, 0.5726], ["Ga", 0.1654, 0.333, 0.5749], ["Ga", 0.3281, 0.6631, 0.5753], ["Ga", 0.3266, 0.1608, 0.5762], ["Ga", 0.4959, 0.4992, 0.5764], ["Ga", 0.6654, 0.8325, 0.5752], ["Ga", 0.4942, 0.9994, 0.5784], ["Ga", 0.6676, 0.3318, 0.5766], ["Ga", 0.8307, 0.6655, 0.5739], ["Ga", 0.8289, 0.1643, 0.5752], ["N", 0.166, 0.6675, 0.5612], ["N", 0.33, 0.9967, 0.5627], ["N", 0.1664, 0.1676, 0.5618], ["N", 0.3323, 0.4993, 0.5619], ["N", 0.4975, 0.8338, 0.5644], ["N", 0.4976, 0.3306, 0.5649], ["N", 0.6629, 0.6646, 0.5624], ["N", 0.8303, 0.9986, 0.5614], ["N", 0.6611, 0.1631, 0.5635], ["N", 0.8293, 0.4982, 0.5615], ["N", 0.0002, 0.8314, 0.5629], ["N", 0.9967, 0.3315, 0.563], ["Ga", 0.1671, 0.6675, 0.522], ["Ga", 0.3331, 0.9992, 0.5229], ["Ga", 0.1676, 0.1673, 0.5221], ["Ga", 0.3336, 0.5003, 0.5223], ["Ga", 0.4995, 0.8339, 0.5233], ["Ga", 0.4998, 0.333, 0.5234], ["Ga", 0.6658, 0.6663, 0.5224], ["Ga", 0.8325, 0.9997, 0.5219], ["Ga", 0.6652, 0.1657, 0.523], ["Ga", 0.8323, 0.4993, 0.522], ["Ga", 0.001, 0.8327, 0.5224], ["Ga", 0.9997, 0.3328, 0.5225], ["N", 0.0, 0.5, 0.5094], ["N", 0.1667, 0.8333, 0.5094], ["N", 0.0, 0.0, 0.5094], ["N", 0.1667, 0.3333, 0.5094], ["N", 0.3333, 0.6667, 0.5094], ["N", 0.3333, 0.1667, 0.5094], ["N", 0.5, 0.5, 0.5094], ["N", 0.6667, 0.8333, 0.5094], ["N", 0.5, 0.0, 0.5094], ["N", 0.6667, 0.3333, 0.5094], ["N", 0.8333, 0.6667, 0.5094], ["N", 0.8333, 0.1667, 0.5094], ["Ga", 0.0, 0.5, 0.4692], ["Ga", 0.1667, 0.8333, 0.4692], ["Ga", 0.0, 0.0, 0.4692], ["Ga", 0.1667, 0.3333, 0.4692], ["Ga", 0.3333, 0.6667, 0.4692], ["Ga", 0.3333, 0.1667, 0.4692], ["Ga", 0.5, 0.5, 0.4692], ["Ga", 0.6667, 0.8333, 0.4692], ["Ga", 0.5, 0.0, 0.4692], ["Ga", 0.6667, 0.3333, 0.4692], ["Ga", 0.8333, 0.6667, 0.4692], ["Ga", 0.8333, 0.1667, 0.4692], ["N", 0.1667, 0.6667, 0.4561], ["N", 0.3333, 1.0, 0.4561], ["N", 0.1667, 0.1667, 0.4561], ["N", 0.3333, 0.5, 0.4561], ["N", 0.5, 0.8333, 0.4561], ["N", 0.5, 0.3333, 0.4561], ["N", 0.6667, 0.6667, 0.4561], ["N", 0.8333, 1.0, 0.4561], ["N", 0.6667, 0.1667, 0.4561], ["N", 0.8333, 0.5, 0.4561], ["N", 0.0, 0.8333, 0.4561], ["N", 1.0, 0.3333, 0.4561], ["Ga", 0.1667, 0.6667, 0.4159], ["Ga", 0.3333, 1.0, 0.4159], ["Ga", 0.1667, 0.1667, 0.4159], ["Ga", 0.3333, 0.5, 0.4159], ["Ga", 0.5, 0.8333, 0.4159], ["Ga", 0.5, 0.3333, 0.4159], ["Ga", 0.6667, 0.6667, 0.4159], ["Ga", 0.8333, 1.0, 0.4159], ["Ga", 0.6667, 0.1667, 0.4159], ["Ga", 0.8333, 0.5, 0.4159], ["Ga", 0.0, 0.8333, 0.4159], ["Ga", 1.0, 0.3333, 0.4159], ["N", 0.0, 0.5, 0.4028], ["N", 0.1667, 0.8333, 0.4028], ["N", 0.0, 0.0, 0.4028], ["N", 0.1667, 0.3333, 0.4028], ["N", 0.3333, 0.6667, 0.4028], ["N", 0.3333, 0.1667, 0.4028], ["N", 0.5, 0.5, 0.4028], ["N", 0.6667, 0.8333, 0.4028], ["N", 0.5, 0.0, 0.4028], ["N", 0.6667, 0.3333, 0.4028], ["N", 0.8333, 0.6667, 0.4028], ["N", 0.8333, 0.1667, 0.4028], ["Ga", 0.0, 0.5, 0.3626], ["Ga", 0.1667, 0.8333, 0.3626], ["Ga", 0.0, 0.0, 0.3626], ["Ga", 0.1667, 0.3333, 0.3626], ["Ga", 0.3333, 0.6667, 0.3626], ["Ga", 0.3333, 0.1667, 0.3626], ["Ga", 0.5, 0.5, 0.3626], ["Ga", 0.6667, 0.8333, 0.3626], ["Ga", 0.5, 0.0, 0.3626], ["Ga", 0.6667, 0.3333, 0.3626], ["Ga", 0.8333, 0.6667, 0.3626], ["Ga", 0.8333, 0.1667, 0.3626], ["N", 0.1667, 0.6667, 0.3495], ["N", 0.3333, 1.0, 0.3495], ["N", 0.1667, 0.1667, 0.3495], ["N", 0.3333, 0.5, 0.3495], ["N", 0.5, 0.8333, 0.3495], ["N", 0.5, 0.3333, 0.3495], ["N", 0.6667, 0.6667, 0.3495], ["N", 0.8333, 1.0, 0.3495], ["N", 0.6667, 0.1667, 0.3495], ["N", 0.8333, 0.5, 0.3495], ["N", 0.0, 0.8333, 0.3495], ["N", 1.0, 0.3333, 0.3495], ["H", 0.3333, 1.0, 0.3285], ["H", 0.1667, 0.1667, 0.3285], ["H", 0.3333, 0.5, 0.3285], ["H", 0.5, 0.8333, 0.3285], ["H", 0.6667, 0.6667, 0.3285], ["H", 0.6667, 0.1667, 0.3285], ["H", 0.8333, 0.5, 0.3285], ["H", 0.0, 0.8333, 0.3285], ["H", 1.0, 0.3333, 0.3285], ["Ga", 0.0049, 0.5075, 0.9985], ["Ga", 0.1713, 0.8382, 0.0012], ["Ga", 0.0088, 0.0101, 0.9965], ["Ga", 0.1723, 0.346, 0.0003], ["Ga", 0.3375, 0.6713, 0.0013], ["Ga", 0.3372, 0.1745, 0.0067], ["Ga", 0.5061, 0.5112, 0.0014], ["Ga", 0.6754, 0.8416, 0.0005], ["Ga", 0.5076, 0.01, 0.0012], ["Ga", 0.6744, 0.3452, 0.9966], ["Ga", 0.8407, 0.6734, 0.9992], ["Ga", 0.841, 0.1771, 0.998], ["N", 0.1709, 0.6715, 0.0135], ["N", 0.3378, 0.0066, 0.0133], ["N", 0.1706, 0.1756, 0.0129], ["N", 0.3405, 0.5082, 0.0144], ["N", 0.5065, 0.8413, 0.0139], ["N", 0.5056, 0.3409, 0.0128], ["N", 0.677, 0.6765, 0.0136], ["N", 0.8431, 0.0102, 0.0117], ["N", 0.6733, 0.1785, 0.0118], ["N", 0.8384, 0.5064, 0.0127], ["N", 0.0056, 0.8434, 0.0124], ["N", 0.0035, 0.3419, 0.0136], ["Ga", 0.1664, 0.6658, 0.0533], ["Ga", 0.3338, 0.9991, 0.0542], ["Ga", 0.1647, 0.1673, 0.0536], ["Ga", 0.334, 0.5009, 0.0538], ["Ga", 0.5011, 0.834, 0.0535], ["Ga", 0.5033, 0.3361, 0.0537], ["Ga", 0.6691, 0.6687, 0.0534], ["Ga", 0.8353, 0.0022, 0.0523], ["Ga", 0.669, 0.1696, 0.0524], ["Ga", 0.8343, 0.5006, 0.0525], ["Ga", 0.9998, 0.8348, 0.0526], ["Ga", 0.9998, 0.3346, 0.0529], ["N", 0.0, 0.5, 0.0664], ["N", 0.1667, 0.8333, 0.0664], ["N", 0.0, 0.0, 0.0664], ["N", 0.1667, 0.3333, 0.0664], ["N", 0.3333, 0.6667, 0.0664], ["N", 0.3333, 0.1667, 0.0664], ["N", 0.5, 0.5, 0.0664], ["N", 0.6667, 0.8333, 0.0664], ["N", 0.5, 0.0, 0.0664], ["N", 0.6667, 0.3333, 0.0664], ["N", 0.8333, 0.6667, 0.0664], ["N", 0.8333, 0.1667, 0.0664], ["Ga", 0.0, 0.5, 0.1066], ["Ga", 0.1667, 0.8333, 0.1066], ["Ga", 0.0, 0.0, 0.1066], ["Ga", 0.1667, 0.3333, 0.1066], ["Ga", 0.3333, 0.6667, 0.1066], ["Ga", 0.3333, 0.1667, 0.1066], ["Ga", 0.5, 0.5, 0.1066], ["Ga", 0.6667, 0.8333, 0.1066], ["Ga", 0.5, 0.0, 0.1066], ["Ga", 0.6667, 0.3333, 0.1066], ["Ga", 0.8333, 0.6667, 0.1066], ["Ga", 0.8333, 0.1667, 0.1066], ["N", 0.1667, 0.6667, 0.1197], ["N", 0.3333, 1.0, 0.1197], ["N", 0.1667, 0.1667, 0.1197], ["N", 0.3333, 0.5, 0.1197], ["N", 0.5, 0.8333, 0.1197], ["N", 0.5, 0.3333, 0.1197], ["N", 0.6667, 0.6667, 0.1197], ["N", 0.8333, 1.0, 0.1197], ["N", 0.6667, 0.1667, 0.1197], ["N", 0.8333, 0.5, 0.1197], ["N", 0.0, 0.8333, 0.1197], ["N", 1.0, 0.3333, 0.1197], ["Ga", 0.1667, 0.6667, 0.1599], ["Ga", 0.3333, 1.0, 0.1599], ["Ga", 0.1667, 0.1667, 0.1599], ["Ga", 0.3333, 0.5, 0.1599], ["Ga", 0.5, 0.8333, 0.1599], ["Ga", 0.5, 0.3333, 0.1599], ["Ga", 0.6667, 0.6667, 0.1599], ["Ga", 0.8333, 1.0, 0.1599], ["Ga", 0.6667, 0.1667, 0.1599], ["Ga", 0.8333, 0.5, 0.1599], ["Ga", 0.0, 0.8333, 0.1599], ["Ga", 1.0, 0.3333, 0.1599], ["N", 0.0, 0.5, 0.173], ["N", 0.1667, 0.8333, 0.173], ["N", 0.0, 0.0, 0.173], ["N", 0.1667, 0.3333, 0.173], ["N", 0.3333, 0.6667, 0.173], ["N", 0.3333, 0.1667, 0.173], ["N", 0.5, 0.5, 0.173], ["N", 0.6667, 0.8333, 0.173], ["N", 0.5, 0.0, 0.173], ["N", 0.6667, 0.3333, 0.173], ["N", 0.8333, 0.6667, 0.173], ["N", 0.8333, 0.1667, 0.173], ["Ga", 0.0, 0.5, 0.2132], ["Ga", 0.1667, 0.8333, 0.2132], ["Ga", 0.0, 0.0, 0.2132], ["Ga", 0.1667, 0.3333, 0.2132], ["Ga", 0.3333, 0.6667, 0.2132], ["Ga", 0.3333, 0.1667, 0.2132], ["Ga", 0.5, 0.5, 0.2132], ["Ga", 0.6667, 0.8333, 0.2132], ["Ga", 0.5, 0.0, 0.2132], ["Ga", 0.6667, 0.3333, 0.2132], ["Ga", 0.8333, 0.6667, 0.2132], ["Ga", 0.8333, 0.1667, 0.2132], ["N", 0.1667, 0.6667, 0.2263], ["N", 0.3333, 1.0, 0.2263], ["N", 0.1667, 0.1667, 0.2263], ["N", 0.3333, 0.5, 0.2263], ["N", 0.5, 0.8333, 0.2263], ["N", 0.5, 0.3333, 0.2263], ["N", 0.6667, 0.6667, 0.2263], ["N", 0.8333, 1.0, 0.2263], ["N", 0.6667, 0.1667, 0.2263], ["N", 0.8333, 0.5, 0.2263], ["N", 0.0, 0.8333, 0.2263], ["N", 1.0, 0.3333, 0.2263], ["H", 0.3333, 1.0, 0.2473], ["H", 0.1667, 0.1667, 0.2473], ["H", 0.3333, 0.5, 0.2473], ["H", 0.5, 0.8333, 0.2473], ["H", 0.6667, 0.6667, 0.2473], ["H", 0.6667, 0.1667, 0.2473], ["H", 0.8333, 0.5, 0.2473], ["H", 0.0, 0.8333, 0.2473], ["H", 1.0, 0.3333, 0.2473], ["O", 0.2022, 0.3746, 0.8578], ["O", 0.177, 0.3883, 0.9648], ["Nb", 0.455, 0.7742, 0.7897], ["Nb", 0.3206, 0.0029, 0.6376], ["O", 0.4823, 0.6431, 0.6576], ["Nb", 0.2328, 0.5199, 0.8364], ["O", 0.5346, 0.5516, 0.965], ["O", 0.2924, 0.6145, 0.7659], ["O", 0.9829, 0.5729, 0.6582], ["O", 0.6227, 0.5434, 0.8194], ["O", 0.4017, 0.5951, 0.8142], ["Zr", 0.6625, 0.6717, 0.6409], ["O", 0.7433, 0.7721, 0.8601], ["O", 0.4632, 0.0057, 0.6162], ["O", 0.1471, 0.1342, 0.7017], ["O", 0.012, 0.5282, 0.96], ["O", 0.4393, 0.9213, 0.7736], ["O", 0.32, 0.3307, 0.6616], ["O", 0.6918, 0.6752, 0.9169], ["Nb", 0.9482, 0.52, 0.8815], ["O", 0.8965, 0.8774, 0.7129], ["O", 0.0369, 0.8544, 0.9185], ["O", 0.4702, 0.3875, 0.9196], ["O", 0.2635, 0.7283, 0.8135], ["O", 0.2347, 0.1465, 0.8995], ["Nb", 0.8564, 0.0102, 0.6308], ["O", 0.3574, 0.6338, 0.7117], ["Nb", 0.314, 0.4529, 0.6386], ["Nb", 0.415, 0.7418, 0.6804], ["Zr", 0.8528, 0.7705, 0.8914], ["O", 0.9423, 0.3823, 0.9021], ["O", 0.2949, 0.8605, 0.8685], ["O", 0.0775, 0.4535, 0.8128], ["Nb", 0.8249, 0.51, 0.6341], ["O", 0.0, 0.5364, 0.6101], ["O", 0.815, 0.133, 0.6127], ["O", 0.9022, 0.8904, 0.8086], ["O", 0.0383, 0.1684, 0.7967], ["Nb", 0.3025, 0.6982, 0.8927], ["Nb", 0.5115, 0.8542, 0.9483], ["O", 0.9631, 0.1086, 0.662], ["O", 0.9963, 0.7302, 0.8644], ["O", 0.9251, 0.4499, 0.7748], ["Zr", 0.8265, 0.0179, 0.798], ["O", 0.2883, 0.6304, 0.6121], ["Nb", 0.1609, 0.7936, 0.8424], ["Nb", 0.1574, 0.6451, 0.6374], ["O", 0.468, 0.839, 0.9103], ["O", 0.1784, 0.8166, 0.6153], ["Nb", 0.2116, 0.2143, 0.7832], ["O", 0.4915, 0.5181, 0.6145], ["Nb", 0.0101, 0.831, 0.7905], ["O", 0.3919, 0.1852, 0.779], ["O", 0.5403, 0.4758, 0.7649], ["O", 0.1663, 0.8265, 0.9635], ["Zr", 0.4202, 0.5408, 0.741], ["Nb", 0.3402, 0.2103, 0.6972], ["Nb", 0.026, 0.7071, 0.9407], ["O", 0.7136, 0.3492, 0.614], ["Zr", 0.1212, 0.6127, 0.7806], ["O", 0.2837, 0.5348, 0.9074], ["Nb", 0.6266, 0.5095, 0.9387], ["O", 0.5062, 0.0044, 0.9632], ["O", 0.6695, 0.8617, 0.9627], ["O", 0.8082, 0.1873, 0.8095], ["O", 0.6191, 0.8706, 0.811], ["O", 0.0529, 0.0434, 0.9598], ["O", 0.569, 0.8952, 0.6863], ["O", 0.7022, 0.5277, 0.6578], ["O", 0.4698, 0.4778, 0.8698], ["O", 0.8503, 0.5747, 0.9066], ["O", 0.9894, 0.0059, 0.6103], ["Nb", 0.0013, 0.9787, 0.6817], ["O", 0.6638, 0.3859, 0.9606], ["O", 0.1709, 0.9317, 0.8191], ["O", 0.9116, 0.9751, 0.8999], ["O", 0.8551, 0.7332, 0.7629], ["O", 0.4238, 0.3787, 0.7131], ["O", 0.818, 0.8476, 0.6581], ["O", 0.3397, 0.3263, 0.8109], ["O", 0.1477, 0.7958, 0.7641], ["O", 0.4033, 0.1341, 0.6663], ["O", 0.3557, 0.0861, 0.7226], ["O", 0.188, 0.3386, 0.6123], ["O", 0.3927, 0.6769, 0.8611], ["O", 0.1352, 0.5926, 0.8611], ["Nb", 0.5302, 0.3907, 0.7968], ["Zr", 0.3186, 0.0037, 0.7602], ["O", 0.8591, 0.4298, 0.8479], ["O", 0.2107, 0.5297, 0.6585], ["O", 0.295, 0.8059, 0.6604], ["O", 0.1327, 0.0152, 0.7693], ["O", 0.3622, 0.7041, 0.9639], ["Zr", 0.0214, 0.3565, 0.9409], ["Nb", 0.849, 0.3681, 0.8093], ["Nb", 0.0716, 0.0672, 0.9207], ["O", 0.8605, 0.6719, 0.9611], ["O", 0.6897, 0.8346, 0.6134], ["O", 0.0972, 0.2528, 0.9167], ["O", 0.6674, 0.3334, 0.8012], ["O", 0.812, 0.6501, 0.6125], ["O", 0.62, 0.6575, 0.7202], ["Nb", 0.7573, 0.7935, 0.7414], ["O", 0.117, 0.9379, 0.6628], ["O", 0.1231, 0.6618, 0.9102], ["O", 0.252, 0.3431, 0.7562], ["Zr", 0.3067, 0.3604, 0.8948], ["O", 0.8663, 0.2118, 0.9613], ["Zr", 0.5597, 0.6392, 0.8465], ["O", 0.2918, 0.1126, 0.6131], ["O", 0.5552, 0.7289, 0.7632], ["O", 0.7944, 0.9661, 0.7593], ["O", 0.9987, 0.6725, 0.8082]]}, "structure_after_r2scan": {"lattice_angstrom": [[9.567, 5.524, 0.0], [-9.567, 5.524, 0.0], [0.0, 0.0, 48.726]], "sites_fractional": [["Ga", 0.998, 0.4997, 0.5736], ["Ga", 0.1647, 0.8269, 0.5773], ["Ga", 0.999, 0.998, 0.5734], ["Ga", 0.1646, 0.3306, 0.575], ["Ga", 0.3266, 0.66, 0.5756], ["Ga", 0.3264, 0.1583, 0.5765], ["Ga", 0.4942, 0.496, 0.5766], ["Ga", 0.6643, 0.8302, 0.5754], ["Ga", 0.4945, 0.9967, 0.5782], ["Ga", 0.6671, 0.33, 0.5767], ["Ga", 0.8296, 0.6629, 0.5743], ["Ga", 0.8285, 0.1621, 0.5755], ["N", 0.1651, 0.6656, 0.5615], ["N", 0.3293, 0.9941, 0.5629], ["N", 0.1658, 0.1646, 0.562], ["N", 0.3313, 0.497, 0.5619], ["N", 0.4963, 0.8308, 0.5643], ["N", 0.4968, 0.3282, 0.5648], ["N", 0.6618, 0.6621, 0.5627], ["N", 0.8302, 0.9963, 0.5616], ["N", 0.661, 0.1614, 0.5635], ["N", 0.8287, 0.4965, 0.5616], ["N", 0.9994, 0.8292, 0.5632], ["N", 0.9962, 0.3298, 0.563], ["Ga", 0.167, 0.6675, 0.5222], ["Ga", 0.3329, 0.9989, 0.5231], ["Ga", 0.1674, 0.1669, 0.5223], ["Ga", 0.3335, 0.5, 0.5224], ["Ga", 0.4993, 0.8335, 0.5234], ["Ga", 0.4996, 0.3327, 0.5235], ["Ga", 0.6656, 0.666, 0.5226], ["Ga", 0.8327, 0.9996, 0.5221], ["Ga", 0.6653, 0.1657, 0.5231], ["Ga", 0.8324, 0.4993, 0.5221], ["Ga", 0.0008, 0.8325, 0.5227], ["Ga", 0.9996, 0.3327, 0.5226], ["N", 0.0, 0.5, 0.5094], ["N", 0.1667, 0.8333, 0.5094], ["N", 0.0, 0.0, 0.5094], ["N", 0.1667, 0.3333, 0.5094], ["N", 0.3333, 0.6667, 0.5094], ["N", 0.3333, 0.1667, 0.5094], ["N", 0.5, 0.5, 0.5094], ["N", 0.6667, 0.8333, 0.5094], ["N", 0.5, 0.0, 0.5094], ["N", 0.6667, 0.3333, 0.5094], ["N", 0.8333, 0.6667, 0.5094], ["N", 0.8333, 0.1667, 0.5094], ["Ga", 0.0, 0.5, 0.4692], ["Ga", 0.1667, 0.8333, 0.4692], ["Ga", 0.0, 0.0, 0.4692], ["Ga", 0.1667, 0.3333, 0.4692], ["Ga", 0.3333, 0.6667, 0.4692], ["Ga", 0.3333, 0.1667, 0.4692], ["Ga", 0.5, 0.5, 0.4692], ["Ga", 0.6667, 0.8333, 0.4692], ["Ga", 0.5, 0.0, 0.4692], ["Ga", 0.6667, 0.3333, 0.4692], ["Ga", 0.8333, 0.6667, 0.4692], ["Ga", 0.8333, 0.1667, 0.4692], ["N", 0.1667, 0.6667, 0.4561], ["N", 0.3333, 1.0, 0.4561], ["N", 0.1667, 0.1667, 0.4561], ["N", 0.3333, 0.5, 0.4561], ["N", 0.5, 0.8333, 0.4561], ["N", 0.5, 0.3333, 0.4561], ["N", 0.6667, 0.6667, 0.4561], ["N", 0.8333, 1.0, 0.4561], ["N", 0.6667, 0.1667, 0.4561], ["N", 0.8333, 0.5, 0.4561], ["N", 0.0, 0.8333, 0.4561], ["N", 1.0, 0.3333, 0.4561], ["Ga", 0.1667, 0.6667, 0.4159], ["Ga", 0.3333, 1.0, 0.4159], ["Ga", 0.1667, 0.1667, 0.4159], ["Ga", 0.3333, 0.5, 0.4159], ["Ga", 0.5, 0.8333, 0.4159], ["Ga", 0.5, 0.3333, 0.4159], ["Ga", 0.6667, 0.6667, 0.4159], ["Ga", 0.8333, 1.0, 0.4159], ["Ga", 0.6667, 0.1667, 0.4159], ["Ga", 0.8333, 0.5, 0.4159], ["Ga", 0.0, 0.8333, 0.4159], ["Ga", 1.0, 0.3333, 0.4159], ["N", 0.0, 0.5, 0.4028], ["N", 0.1667, 0.8333, 0.4028], ["N", 0.0, 0.0, 0.4028], ["N", 0.1667, 0.3333, 0.4028], ["N", 0.3333, 0.6667, 0.4028], ["N", 0.3333, 0.1667, 0.4028], ["N", 0.5, 0.5, 0.4028], ["N", 0.6667, 0.8333, 0.4028], ["N", 0.5, 0.0, 0.4028], ["N", 0.6667, 0.3333, 0.4028], ["N", 0.8333, 0.6667, 0.4028], ["N", 0.8333, 0.1667, 0.4028], ["Ga", 0.0, 0.5, 0.3626], ["Ga", 0.1667, 0.8333, 0.3626], ["Ga", 0.0, 0.0, 0.3626], ["Ga", 0.1667, 0.3333, 0.3626], ["Ga", 0.3333, 0.6667, 0.3626], ["Ga", 0.3333, 0.1667, 0.3626], ["Ga", 0.5, 0.5, 0.3626], ["Ga", 0.6667, 0.8333, 0.3626], ["Ga", 0.5, 0.0, 0.3626], ["Ga", 0.6667, 0.3333, 0.3626], ["Ga", 0.8333, 0.6667, 0.3626], ["Ga", 0.8333, 0.1667, 0.3626], ["N", 0.1667, 0.6667, 0.3495], ["N", 0.3333, 1.0, 0.3495], ["N", 0.1667, 0.1667, 0.3495], ["N", 0.3333, 0.5, 0.3495], ["N", 0.5, 0.8333, 0.3495], ["N", 0.5, 0.3333, 0.3495], ["N", 0.6667, 0.6667, 0.3495], ["N", 0.8333, 1.0, 0.3495], ["N", 0.6667, 0.1667, 0.3495], ["N", 0.8333, 0.5, 0.3495], ["N", 0.0, 0.8333, 0.3495], ["N", 1.0, 0.3333, 0.3495], ["H", 0.3333, 1.0, 0.3285], ["H", 0.1667, 0.1667, 0.3285], ["H", 0.3333, 0.5, 0.3285], ["H", 0.5, 0.8333, 0.3285], ["H", 0.6667, 0.6667, 0.3285], ["H", 0.6667, 0.1667, 0.3285], ["H", 0.8333, 0.5, 0.3285], ["H", 0.0, 0.8333, 0.3285], ["H", 1.0, 0.3333, 0.3285], ["Ga", 0.0015, 0.5018, 0.9989], ["Ga", 0.1669, 0.8327, 0.0005], ["Ga", 0.0052, 0.0043, 0.9967], ["Ga", 0.1703, 0.3416, 0.0001], ["Ga", 0.3348, 0.6678, 0.0018], ["Ga", 0.3351, 0.1711, 0.0061], ["Ga", 0.5035, 0.507, 0.0017], ["Ga", 0.6717, 0.8375, 0.0001], ["Ga", 0.5049, 0.0051, 0.0004], ["Ga", 0.6712, 0.3401, 0.9971], ["Ga", 0.8368, 0.6682, 0.9992], ["Ga", 0.8393, 0.1726, 0.9983], ["N", 0.1679, 0.6677, 0.0136], ["N", 0.3347, 0.0022, 0.0127], ["N", 0.1678, 0.1707, 0.0128], ["N", 0.3378, 0.5045, 0.0145], ["N", 0.504, 0.8379, 0.0139], ["N", 0.5033, 0.3371, 0.0132], ["N", 0.6742, 0.6732, 0.0135], ["N", 0.8399, 0.0052, 0.0117], ["N", 0.6705, 0.1731, 0.0118], ["N", 0.8355, 0.502, 0.0129], ["N", 0.0024, 0.8381, 0.0124], ["N", 0.002, 0.338, 0.0137], ["Ga", 0.1659, 0.6656, 0.0533], ["Ga", 0.3334, 0.9986, 0.0537], ["Ga", 0.1644, 0.1669, 0.0534], ["Ga", 0.3335, 0.5003, 0.0538], ["Ga", 0.501, 0.8337, 0.0534], ["Ga", 0.5026, 0.3354, 0.0537], ["Ga", 0.6688, 0.6685, 0.0532], ["Ga", 0.8347, 0.0012, 0.0522], ["Ga", 0.6684, 0.1686, 0.0523], ["Ga", 0.8339, 0.5002, 0.0526], ["Ga", 0.9994, 0.834, 0.0525], ["Ga", 0.9997, 0.3342, 0.053], ["N", 0.0, 0.5, 0.0664], ["N", 0.1667, 0.8333, 0.0664], ["N", 0.0, 0.0, 0.0664], ["N", 0.1667, 0.3333, 0.0664], ["N", 0.3333, 0.6667, 0.0664], ["N", 0.3333, 0.1667, 0.0664], ["N", 0.5, 0.5, 0.0664], ["N", 0.6667, 0.8333, 0.0664], ["N", 0.5, 0.0, 0.0664], ["N", 0.6667, 0.3333, 0.0664], ["N", 0.8333, 0.6667, 0.0664], ["N", 0.8333, 0.1667, 0.0664], ["Ga", 0.0, 0.5, 0.1066], ["Ga", 0.1667, 0.8333, 0.1066], ["Ga", 0.0, 0.0, 0.1066], ["Ga", 0.1667, 0.3333, 0.1066], ["Ga", 0.3333, 0.6667, 0.1066], ["Ga", 0.3333, 0.1667, 0.1066], ["Ga", 0.5, 0.5, 0.1066], ["Ga", 0.6667, 0.8333, 0.1066], ["Ga", 0.5, 0.0, 0.1066], ["Ga", 0.6667, 0.3333, 0.1066], ["Ga", 0.8333, 0.6667, 0.1066], ["Ga", 0.8333, 0.1667, 0.1066], ["N", 0.1667, 0.6667, 0.1197], ["N", 0.3333, 1.0, 0.1197], ["N", 0.1667, 0.1667, 0.1197], ["N", 0.3333, 0.5, 0.1197], ["N", 0.5, 0.8333, 0.1197], ["N", 0.5, 0.3333, 0.1197], ["N", 0.6667, 0.6667, 0.1197], ["N", 0.8333, 1.0, 0.1197], ["N", 0.6667, 0.1667, 0.1197], ["N", 0.8333, 0.5, 0.1197], ["N", 0.0, 0.8333, 0.1197], ["N", 1.0, 0.3333, 0.1197], ["Ga", 0.1667, 0.6667, 0.1599], ["Ga", 0.3333, 1.0, 0.1599], ["Ga", 0.1667, 0.1667, 0.1599], ["Ga", 0.3333, 0.5, 0.1599], ["Ga", 0.5, 0.8333, 0.1599], ["Ga", 0.5, 0.3333, 0.1599], ["Ga", 0.6667, 0.6667, 0.1599], ["Ga", 0.8333, 1.0, 0.1599], ["Ga", 0.6667, 0.1667, 0.1599], ["Ga", 0.8333, 0.5, 0.1599], ["Ga", 0.0, 0.8333, 0.1599], ["Ga", 1.0, 0.3333, 0.1599], ["N", 0.0, 0.5, 0.173], ["N", 0.1667, 0.8333, 0.173], ["N", 0.0, 0.0, 0.173], ["N", 0.1667, 0.3333, 0.173], ["N", 0.3333, 0.6667, 0.173], ["N", 0.3333, 0.1667, 0.173], ["N", 0.5, 0.5, 0.173], ["N", 0.6667, 0.8333, 0.173], ["N", 0.5, 0.0, 0.173], ["N", 0.6667, 0.3333, 0.173], ["N", 0.8333, 0.6667, 0.173], ["N", 0.8333, 0.1667, 0.173], ["Ga", 0.0, 0.5, 0.2132], ["Ga", 0.1667, 0.8333, 0.2132], ["Ga", 0.0, 0.0, 0.2132], ["Ga", 0.1667, 0.3333, 0.2132], ["Ga", 0.3333, 0.6667, 0.2132], ["Ga", 0.3333, 0.1667, 0.2132], ["Ga", 0.5, 0.5, 0.2132], ["Ga", 0.6667, 0.8333, 0.2132], ["Ga", 0.5, 0.0, 0.2132], ["Ga", 0.6667, 0.3333, 0.2132], ["Ga", 0.8333, 0.6667, 0.2132], ["Ga", 0.8333, 0.1667, 0.2132], ["N", 0.1667, 0.6667, 0.2263], ["N", 0.3333, 1.0, 0.2263], ["N", 0.1667, 0.1667, 0.2263], ["N", 0.3333, 0.5, 0.2263], ["N", 0.5, 0.8333, 0.2263], ["N", 0.5, 0.3333, 0.2263], ["N", 0.6667, 0.6667, 0.2263], ["N", 0.8333, 1.0, 0.2263], ["N", 0.6667, 0.1667, 0.2263], ["N", 0.8333, 0.5, 0.2263], ["N", 0.0, 0.8333, 0.2263], ["N", 1.0, 0.3333, 0.2263], ["H", 0.3333, 1.0, 0.2473], ["H", 0.1667, 0.1667, 0.2473], ["H", 0.3333, 0.5, 0.2473], ["H", 0.5, 0.8333, 0.2473], ["H", 0.6667, 0.6667, 0.2473], ["H", 0.6667, 0.1667, 0.2473], ["H", 0.8333, 0.5, 0.2473], ["H", 0.0, 0.8333, 0.2473], ["H", 1.0, 0.3333, 0.2473], ["O", 0.1741, 0.3317, 0.859], ["O", 0.176, 0.3718, 0.9642], ["Nb", 0.4182, 0.7203, 0.7893], ["Nb", 0.3226, 0.9939, 0.6368], ["O", 0.473, 0.6264, 0.6588], ["Nb", 0.2006, 0.4724, 0.837], ["O", 0.5289, 0.5355, 0.9652], ["O", 0.2563, 0.5599, 0.7664], ["O", 0.9808, 0.5717, 0.6585], ["O", 0.5861, 0.4916, 0.8198], ["O", 0.3646, 0.5414, 0.8138], ["Zr", 0.6538, 0.6625, 0.6406], ["O", 0.7174, 0.7338, 0.8596], ["O", 0.4664, 0.9978, 0.6162], ["O", 0.1163, 0.1173, 0.7046], ["O", 0.0036, 0.5102, 0.9606], ["O", 0.4014, 0.8667, 0.7737], ["O", 0.3028, 0.3097, 0.6618], ["O", 0.676, 0.6512, 0.9168], ["Nb", 0.9205, 0.4837, 0.8816], ["O", 0.8652, 0.8481, 0.713], ["O", 0.019, 0.8268, 0.9178], ["O", 0.4515, 0.3614, 0.9213], ["O", 0.2275, 0.6757, 0.8133], ["O", 0.2187, 0.1157, 0.9004], ["Nb", 0.8522, 0.0032, 0.6308], ["O", 0.3239, 0.5827, 0.7119], ["Nb", 0.3063, 0.4368, 0.6393], ["Nb", 0.3955, 0.7096, 0.6837], ["Zr", 0.8335, 0.7408, 0.8905], ["O", 0.9241, 0.3528, 0.9027], ["O", 0.2672, 0.8192, 0.867], ["O", 0.0406, 0.4045, 0.8145], ["Nb", 0.8221, 0.506, 0.6344], ["O", 0.9961, 0.5307, 0.6104], ["O", 0.8155, 0.1291, 0.6127], ["O", 0.8675, 0.8354, 0.809], ["O", 0.003, 0.1128, 0.7972], ["Nb", 0.2784, 0.664, 0.8921], ["Nb", 0.499, 0.8376, 0.9474], ["O", 0.9441, 0.0944, 0.6633], ["O", 0.969, 0.688, 0.8642], ["O", 0.8867, 0.3914, 0.7762], ["Zr", 0.7906, 0.9641, 0.7997], ["O", 0.2844, 0.6244, 0.6121], ["Nb", 0.1319, 0.7473, 0.8411], ["Nb", 0.1545, 0.636, 0.6379], ["O", 0.4422, 0.8057, 0.91], ["O", 0.1755, 0.8129, 0.616], ["Nb", 0.1764, 0.1606, 0.7835], ["O", 0.4847, 0.508, 0.6147], ["Nb", 0.9722, 0.7776, 0.7895], ["O", 0.3556, 0.13, 0.7788], ["O", 0.5048, 0.4225, 0.7657], ["O", 0.1506, 0.8048, 0.9632], ["Zr", 0.3867, 0.488, 0.7416], ["Nb", 0.3042, 0.1649, 0.6972], ["Nb", 0.0109, 0.6824, 0.9406], ["O", 0.709, 0.3464, 0.6141], ["Zr", 0.0821, 0.5566, 0.7807], ["O", 0.2565, 0.5006, 0.9078], ["Nb", 0.6137, 0.487, 0.9386], ["O", 0.495, 0.9881, 0.9626], ["O", 0.6575, 0.847, 0.9622], ["O", 0.7739, 0.1335, 0.8124], ["O", 0.5806, 0.8096, 0.812], ["O", 0.0412, 0.0202, 0.9597], ["O", 0.5435, 0.8537, 0.696], ["O", 0.6992, 0.5236, 0.6579], ["O", 0.4473, 0.447, 0.8704], ["O", 0.8292, 0.5441, 0.9077], ["O", 0.9887, 0.9989, 0.6112], ["Nb", 0.9799, 0.9628, 0.6838], ["O", 0.6548, 0.3673, 0.9609], ["O", 0.1384, 0.8818, 0.8175], ["O", 0.894, 0.9456, 0.8987], ["O", 0.8202, 0.6881, 0.7615], ["O", 0.3958, 0.3285, 0.7141], ["O", 0.8066, 0.8372, 0.6579], ["O", 0.3038, 0.2688, 0.8118], ["O", 0.1099, 0.7397, 0.7639], ["O", 0.395, 0.1116, 0.6671], ["O", 0.3087, 0.0338, 0.7219], ["O", 0.1825, 0.3286, 0.6121], ["O", 0.3635, 0.6352, 0.8604], ["O", 0.1065, 0.5509, 0.8617], ["Nb", 0.494, 0.3369, 0.7977], ["Zr", 0.2805, 0.9502, 0.7597], ["O", 0.8266, 0.3853, 0.8491], ["O", 0.1985, 0.512, 0.6581], ["O", 0.2922, 0.79, 0.6612], ["O", 0.0965, 0.9615, 0.7687], ["O", 0.3536, 0.6901, 0.9642], ["Zr", 0.0202, 0.3417, 0.9405], ["Nb", 0.8128, 0.3141, 0.8111], ["Nb", 0.0524, 0.0356, 0.9204], ["O", 0.8492, 0.6531, 0.9614], ["O", 0.6838, 0.8294, 0.6134], ["O", 0.0795, 0.2214, 0.9172], ["O", 0.6312, 0.2795, 0.8036], ["O", 0.8093, 0.6458, 0.6127], ["O", 0.5873, 0.6089, 0.7204], ["Nb", 0.7232, 0.7514, 0.7405], ["O", 0.1103, 0.9375, 0.6665], ["O", 0.1032, 0.6327, 0.9103], ["O", 0.2174, 0.2912, 0.757], ["Zr", 0.289, 0.3283, 0.8958], ["O", 0.8667, 0.2001, 0.9616], ["Zr", 0.5335, 0.6029, 0.8452], ["O", 0.2972, 0.1101, 0.6135], ["O", 0.52, 0.6772, 0.7629], ["O", 0.7544, 0.9164, 0.7612], ["O", 0.963, 0.6216, 0.808]]}, "definitions": "The barrier for holes is the channel's valence edge less the insulator's, and that for electrons is the insulator's conduction edge less the channel's. By our own rule, the glass's valence edge passes over one filled level for every 20 anions, which in oxides usually puts it 0.2 to 0.7 eV under the highest, and with nitrogen can put it further. Its conduction edge passes over up to as many empty levels that are spread over fewer than ten atoms.", "run_times": ["r²SCAN and HSE06 on the channel's crystal (4 atoms): 11 s on 16 vCPUs (Intel Xeon).", "melt, quench and vibrations of the glass with PET-MAD, 6 runs (97 atoms): 950 to 1,126 s each on 4 vCPUs (Intel Xeon).", "r²SCAN relaxation of the glass in the DFT code, 6 runs (97 atoms): 210 to 1,498 s each on 16 vCPUs (AMD EPYC, Intel Xeon).", "levels of the glass in the DFT code, once with HSE06 and twice with dielectric-dependent PBE0, 6 runs (97 atoms): 181 to 534 s each on 16 vCPUs (AMD EPYC, Intel Xeon).", "melt and quench of the insulator on the channel with PET-MAD, 10 runs (281 atoms): 799 to 6,387 s each on 16 vCPUs (AMD EPYC, Intel Xeon).", "r²SCAN relaxation of the stack in the DFT code, 10 runs (371 atoms): 450 to 1,411 s each on 16 vCPUs (AMD EPYC, Intel Xeon)."]}